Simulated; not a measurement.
{"formula": "Rb3Tl3SnO8", "space_group": "R-3m", "property": "relaxed structure and formation energy", "method": {"name": "r²SCAN", "program": "our DFT code", "known_error": "On oxides and halides in our tests, it missed measured formation enthalpies by 0.07 eV per atom and volumes by 1% on average. Its competing phases and elements may have used any of our builds. Put on one zero, their energies agreed within 0.13 meV per atom in nine of ten, but about one magnetic run in fifty ended in another state."}, "notes": ["A learned potential took the relaxation's first steps, and DFT finished it. No distortion of lower symmetry was looked for, except any that an order of spins or orbitals brings, so the crystal may be unstable against one.", "The values with spin–orbit coupling rest on a further run, with no atom moved. All the others leave it out. In our tests on six compounds, our DFT code and VASP differed by 0.01 eV per atom on average in the coupling's effect on the formation energy.", "The hull is built from a list of measured and predicted phases of these elements, in the same method. Most of those were relaxed by a learned potential and then loosely by DFT, which in a few left the potential's cell as it was.", "Without spin–orbit coupling, which lowers free atoms of Tl, Pb, Bi and Po, the cohesive energy is too high.", "A label such as O1 counts that element's sites, in the structure's order.", "The formation energy is relative to bcc Rb, hcp Tl, grey Sn and O₂ molecules.", "Our list of phases has no other structure of this formula, so none was compared.", "The gap of an oxide of Zn, Cd, In or tetravalent Sn in r²SCAN is often half the real one."], "structure": {"cell": {"a": 6.771, "c": 19.7}, "sites": [["Rb", "9d", 0.5, 0, 0.5], ["Tl", "9e", 0.5, 0, 0], ["Sn", "3a", 0, 0, 0], ["O", "6c", 0, 0, 0.2743], ["O", "18h", 0.1525, 0.8475, 0.0572]], "relaxed_in": "r²SCAN", "before_relaxation": {"source": "a calculated one from the Alexandria database", "space_group": "R-3m", "cell": {"a": 6.875, "c": 19.919}, "sites": [["Rb", "9d", 0.5, 0, 0.5], ["Tl", "9e", 0.5, 0, 0], ["Sn", "3a", 0, 0, 0], ["O", "6c", 0, 0, 0.274], ["O", "18h", 0.1524, 0.8476, 0.0576]]}}, "values": {"formation_energy_eV_per_atom": -1.284, "energy_above_hull_meV_per_atom": 2, "cohesive_energy_eV_per_atom": 3.58, "band_gap_eV": 1.43, "gap_is_direct": false, "least_direct_gap_eV": 1.55, "density_g_per_cm3": 7.11, "volume_Å3_per_atom": 17.38, "magnetic_order": "none", "formation_energy_with_spin_orbit_eV_per_atom": -1.263, "band_gap_with_spin_orbit_eV": 1.43, "least_direct_gap_with_spin_orbit_eV": 1.55, "dimensions_of_bonding": 3, "is_polar": false, "nearest_neighbours_Å": {"Sn–O": 2.11, "Tl–O": 2.27, "Rb–O": 2.86}, "neighbours": {"Rb": "6 O (4 at 2.86 and 2 at 2.88 Å)", "Tl": "6 O (2 at 2.27 and 4 at 2.33 Å) [TlO₆ octahedron, angles 76 to 104°]", "Sn": "6 O at 2.11 Å [SnO₆ octahedron, angles 86 to 94°]", "O1": "3 Tl at 2.27 Å and 3 Rb at 2.88 Å", "O2": "1 Sn at 2.11 Å, 2 Tl at 2.33 Å and 2 Rb at 2.86 Å"}, "shortest_distances_of_other_pairs_Å": {"Rb–Rb": 3.39, "Tl–Tl": 3.39, "Tl–Sn": 3.39, "Rb–Tl": 3.82, "Rb–Sn": 3.82}, "lowest_mixture_of_other_formulas": [{"formula": "Rb2Tl2SnO6", "space_group": "C2/m", "share_of_atoms": 0.733, "formation_energy_eV_per_atom": -1.347, "structure_is_by_analogy": true}, {"formula": "RbTlO2", "space_group": "R-3m", "share_of_atoms": 0.267, "formation_energy_eV_per_atom": -1.12, "structure_is_from": "the Materials Project"}], "energy_above_that_mixture_meV_per_atom": 2}, "notes_on_the_results": {"notes": ["Through its 6 O, Tl shares edges with 4 Tl and 2 Sn. Through its 6 O, Sn shares edges with 6 Tl. That count leaves out Rb.", "The relaxed crystal is itself among the listed phases, one from Alexandria.", "No moments survive from a start with parallel spins.", "The band gap is indirect, from the zone-boundary point k = (0, 0, 1.5) to Γ. The least direct gap lies at Γ. Here k is in the reciprocal axes of the conventional cell."]}, "run_times": {"relaxation_and_ground_state": ["The learned potential PET-MAD, first guess at the structure, which DFT may not use (15 atoms): 11 s on 4 vCPUs (Intel Xeon).", "Our DFT code, r²SCAN single point, 3 runs (15 atoms): from 8 s (25 k-points) to 23 s (196 k-points) on 4 vCPUs (Intel Xeon), summing to 50 s.", "Our DFT code, r²SCAN relaxation (15 atoms, 50 k-points, 4 steps): 19 s on 4 vCPUs (Intel Xeon).", "Our DFT code, r²SCAN single point with band energies, 2 runs (15 atoms, 50 k-points): 13 s (bands at 6 k-points) and 17 s (bands at 32 k-points) on 4 vCPUs (Intel Xeon).", "Our DFT code, r²SCAN+SOC single point with band energies (15 atoms, 25 k-points, bands at 10 k-points): 10 s on 16 vCPUs (Intel Xeon).", "Together these used 10 vCPU-minutes."]}}